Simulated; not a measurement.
{"formula": "BiCu(PO4)2", "space_group": "P2_1/m", "property": "electric field gradients and quadrupole couplings", "method": {"name": "r²SCAN+U (U = 3 eV on Cu)", "program": "dft", "known_error": "In our tests on 74 crystals, none a known magnet or with a U, 83 quadrupole couplings lay typically 10% from the measured ones, but small ones can be far off, and in four salts with nearly degenerate d orbitals Fe's Mössbauer splittings were mostly 1.6 to 3 times too large."}, "notes": ["The gradients are for atoms at rest. Vzz is the tensor's principal value of largest size. A coupling is the size of eQVzz/h, for the isotope's tabulated quadrupole moment Q (Stone, IAEA, INDC(NDS)-0833, 2021, and for Bi arXiv:2503.19488). A site's number counts its element's sites in the structure's order. The gradients are calculated with harder PAW data than usual, which can change the gradients at elements other than Bi by about a tenth.", "Spin–orbit coupling is left out, which can move the gradients at and beside Bi. In our tests it moved some heavy elements' by next to nothing, and Bi's in Bi₂Se₃ by over half.", "The gradients are those of the magnetic state, whose order, uneven filling of the orbitals or slight distortion can give a site a gradient or an asymmetry that the structure's symmetry forbids. Where it makes a site's atoms differ, the largest is given. An NQR line leaves out the hyperfine field of that order, which would split it.", "The remaining notes are on the crystal's structure and ground state.", "r²SCAN+U can choose the wrong magnetic order, or give one to a crystal that really has none."], "caution": "Some of these results are doubtful; see the notes after them.", "values": {"sites": {"Bi": {"Vzz_1e21_V_per_m2": 15.1, "asymmetry": 0.15, "Vzz_axis": "at 84° to its shortest bond (to O)", "isotope": "209Bi", "quadrupole_coupling_size_MHz": 154, "highest_NQR_line_MHz": 25.6}, "Cu": {"Vzz_1e21_V_per_m2": -14.8, "asymmetry": 0.85, "isotope": "63Cu", "quadrupole_coupling_size_MHz": 78.7, "highest_NQR_line_MHz": 43.8}, "P1": {"Vzz_1e21_V_per_m2": -2.52, "asymmetry": 0.85}, "P2": {"Vzz_1e21_V_per_m2": 1.38, "asymmetry": 0.43}, "O1": {"Vzz_1e21_V_per_m2": 8.53, "asymmetry": 0.51, "isotope": "17O", "quadrupole_coupling_size_MHz": 5.28, "highest_NQR_line_MHz": 1.51}, "O2": {"Vzz_1e21_V_per_m2": 10.2, "asymmetry": 0.64, "isotope": "17O", "quadrupole_coupling_size_MHz": 6.34, "highest_NQR_line_MHz": 1.78}, "O3": {"Vzz_1e21_V_per_m2": 9.42, "asymmetry": 0.52, "isotope": "17O", "quadrupole_coupling_size_MHz": 5.83, "highest_NQR_line_MHz": 1.67}, "O4": {"Vzz_1e21_V_per_m2": -8.66, "asymmetry": 1.0, "isotope": "17O", "quadrupole_coupling_size_MHz": 5.36, "highest_NQR_line_MHz": 1.42}, "O5": {"Vzz_1e21_V_per_m2": -9.73, "asymmetry": 0.96, "isotope": "17O", "quadrupole_coupling_size_MHz": 6.03, "highest_NQR_line_MHz": 1.6}, "O6": {"Vzz_1e21_V_per_m2": -9.47, "asymmetry": 0.74, "isotope": "17O", "quadrupole_coupling_size_MHz": 5.86, "highest_NQR_line_MHz": 1.62}}}, "structure": {"cell": {"a": 4.934, "b": 6.313, "c": 9.976, "beta": 96.77}, "sites": [["Bi", "2e", 0.098, 0.25, 0.2994], ["Cu", "2e", 0.3483, 0.25, 0.7981], ["P", "2e", 0.6053, 0.25, 0.095], ["P", "2e", 0.8306, 0.25, 0.5924], ["O", "2e", 0.1396, 0.25, 0.6256], ["O", "2e", 0.3033, 0.25, 0.1174], ["O", "2e", 0.6243, 0.25, 0.9448], ["O", "2e", 0.7638, 0.25, 0.438], ["O", "4f", 0.3061, 0.5601, 0.3437], ["O", "4f", 0.2343, 0.5596, 0.8317]], "relaxed_in": "r²SCAN+U (U = 3 eV on Cu)", "starting_structure": "a calculated one from the Materials Project"}, "ground_state": {"method": "r²SCAN+U", "program": "dft", "energy_above_hull_meV_per_atom": 105, "magnetic_order": "antiferromagnetic"}, "notes_on_the_results": {"notes": ["By Löwdin's projections, Bi's p orbital along the axis of Vzz holds 0.47 electrons, and the two across it 0.50 each on average. These counts move charge from anions to cations, so they compare only between sites with like neighbours, and to about 0.03 electron. In our tests an imbalance of under 0.2 electron followed the gradient poorly.", "At Cu, P1, P2, O1, O2, O3, O4, O5 and O6, a coarser mesh of k-points may change the gradient by up to a quarter, or by 0.04 × 10²¹ V/m² where it is small.", "Where the asymmetry is near 1, Vzz's sign and axis say little.", "The remaining notes are on the crystal's structure and ground state.", "The electrons with a U may settle in several states, and this is the lowest that a search found in this cell.", "The ground state's Fermi level lies about 0.5 eV below a gap of about 1.4 eV, with 4 holes between them for every 48 atoms.", "The crystal comes out as a metal with its U, which suits insulators: a U favours moments, and an order of charges or orbitals that would open a gap can be missed."]}, "run_times": {"this_property": ["r²SCAN+U single point with electric field gradients (48 atoms, 168 k-points, spin-polarised, 800 eV cutoff): 2.9 min on 32 vCPUs (Intel Xeon).", "r²SCAN+U single point with electric field gradients (48 atoms, 100 k-points, spin-polarised, 800 eV cutoff): 6.5 min on 16 vCPUs (Intel Xeon).", "r²SCAN+U single point (48 atoms, 160 k-points, spin-polarised): 3.3 min on 16 vCPUs (Intel Xeon).", "Together these used 4.2 vCPU-hours."]}}